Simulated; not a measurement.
{"formula": "BiVO3", "space_group": "P2_1/c", "property": "orbital make-up of the electronic states", "method": {"name": "r²SCAN+U (U = 1 eV on V), with Löwdin's projections of the states", "program": "our DFT code", "known_error": "In our tests on eleven compounds of Cr to Ni, VASP's U, which acts on other orbitals than our DFT code's, gave the d states 1 to 9 points more of the valence edge, in one made the lowest empty state another band's, and moved the d states' centre up by up to 0.4 eV and the anion's p down by up to 0.6 in the five where those were compared, while another choice of orbitals often changes a share by 10 to 60% of itself."}, "notes": ["Our DFT code projects the states on free atoms' orbitals, made orthogonal by Löwdin's method, and our own script averages over energy, so counts and shares are approximate.", "A shell's centre is the mean energy of the middle 80% of its filled states, over all its element's atoms, and its marks are the means around their 10% and 90% points. Its count includes its share of the bonds, so a formally empty shell has one too.", "What a shell has below the lowest energy that is counted, as in the 2s bands of N, O and F, is left out, so its count can be short.", "Energies are from the valence-band top, and states are counted down to −12 eV, or −17 for Bi 6s. A shell may have gaps between its marks, so its centre is a mean and needn't be a level. Weight in a distant band can pull a mark far out, and the centre too.", "The U lowers the filled states of the shell that it acts on and raises the empty ones, so these figures depend on its size.", "The shares of the highest filled and the lowest empty state are means over any states that are degenerate with them. Those within 0.3 eV can differ, since a flatter band nearby can outweigh that state.", "The rest of the states lies in shells that aren't named, such as most elements' outer s, or in no orbital, as between the atoms. Most metals' empty p shells aren't projected on, so their neighbours' counts and shares take in part of that weight.", "These states are calculated without spin–orbit coupling, which would split Bi 6p.", "The remaining notes are on the crystal's structure and ground state.", "In our tests on oxides, the gap in r²SCAN with a U missed measured ones by 0.5 eV on average, and was about as often too wide as too narrow.", "r²SCAN+U can choose the wrong magnetic order, or give one to a crystal that really has none.", "With a U, an order of the d orbitals can distort a crystal far more than it really does."], "caution": "The crystal's structure or ground state is in some doubt; see the notes after the results.", "structure": {"cell": {"a": 5.436, "b": 5.613, "c": 9.547, "beta": 124.39}, "sites": [["Bi", "4e", 0.2383, 0.0453, 0.7451], ["V", "2a", 0, 0, 0], ["V", "2d", 0.5, 0, 0.5], ["O", "4e", 0.1417, 0.2005, 0.4566], ["O", "4e", 0.2569, 0.7025, 0.4539], ["O", "4e", 0.3513, 0.0267, 0.2553]], "relaxed_in": "r²SCAN+U (U = 1 eV on V)", "starting_structure": "a calculated one from the Materials Project"}, "values": {"filled_shells": {"Bi 6s": {"electrons_per_atom": 1.8, "centre_eV": -9.8, "lower_mark_eV": -11.5, "upper_mark_eV": -2.3}, "Bi 6p": {"electrons_per_atom": 1.3, "centre_eV": -5.54, "lower_mark_eV": -6.8, "upper_mark_eV": -2.9}, "V 3d": {"electrons_per_atom": 3.1, "centre_eV": -2.56, "lower_mark_eV": -6.0, "upper_mark_eV": -0.3}, "O 2p": {"electrons_per_atom": 5.0, "centre_eV": -4.38, "lower_mark_eV": -6.5, "upper_mark_eV": -2.4}}, "shares_within_0.3_eV_of_the_valence_band_top_percent": {"V 3d": 70, "O 2p": 24, "Bi 6p": 3, "Bi 6s": 1, "the rest": 1}, "shares_within_0.3_eV_of_the_conduction_band_bottom_percent": {"V 3d": 82, "O 2p": 13, "Bi 6p": 4, "the rest": 1}, "shares_of_the_highest_filled_state_percent": {"V 3d": 64, "O 2p": 30, "Bi 6p": 2, "Bi 6s": 2, "the rest": 2}, "shares_of_the_lowest_empty_state_percent": {"V 3d": 79, "O 2p": 10, "Bi 6p": 8, "the rest": 2}}, "ground_state": {"method": "r²SCAN+U", "program": "our DFT code", "energy_above_hull_meV_per_atom": 57, "magnetic_order": "antiferromagnetic"}, "notes_on_the_results": {"notes": ["The remaining notes are on the crystal's structure and ground state.", "The crystal's relaxation began in space group Pnma with 20 atoms in the primitive cell, and didn't keep that symmetry.", "Another structure of this formula, one built by analogy with a form of BiCrO₃, in space group C2/c, lies 9 meV per atom below the crystal.", "The electrons with a U may settle in several states, and this is the lowest that a search found in this cell."]}, "run_times": {"this_property": ["Our DFT code, r²SCAN+U single point with density of states (20 atoms, 100 k-points, 700-point k-mesh for the density of states, spin-polarised): 1.7 min on 16 vCPUs (AMD EPYC)."]}}